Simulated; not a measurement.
{"material": "amorphous Ti₀.₉Sc₀.₁O₁.₉₅ on monolayer WSe₂", "family": "amorphous insulators on monolayer channels", "design": {"channel": "WSe2", "host": "Ti", "guest": "Sc", "share": 0.1, "nitrogen": 0}, "what": "one periodic stack of amorphous Ti₀.₉Sc₀.₁O₁.₉₅ and monolayer WSe₂, with two interfaces", "formula": "Sc4Ti38W12H8O86Se24", "method": "A stack is periodic, with one perfect trigonal prismatic sheet of 12 formula units between the two faces of a film of the insulator. The film was melted and quenched alone by the learned potential PET-MAD, with every mass set to 25 u, and four hydrogens on each face, which extra anions balance (two H₂O in an oxide). Restraints kept it within 21 Å, the anions apart, and each hydrogen on an anion near its face. That potential, with D3's dispersion, laid the sheet on the film and set the stack's height. Then r²SCAN+rVV10 relaxed its atoms for up to about eight steps at Γ, and r²SCAN at one other k-point lined up the sheet and the film's middle by the potentials at their atoms. The insulator's edges are medians over 6 cells of the glass alone, which PET-MAD quenched and r²SCAN relaxed. They are from PBE0 with 1/ε∞ of exact exchange, in one snapshot of PET-MAD's zero-point and 300 K vibrations. The sheet is cut from the 2H crystal, as r²SCAN+rVV10 relaxes that. Its edges are the free sheet's in HSE06, each moved as spin–orbit coupling moves r²SCAN's. The code is our DFT code, but for the crystal, the spin–orbit shifts and the glass's ε∞, which are VASP's.", "check_against_measurements": {"summary": "This method failed its check, against 20 barriers for holes by photoemission on MoS₂ and WS₂ of one or more layers. A change of insulator was 1.31 eV off (root mean square), where 0.5 was allowed and predicting no change gives 1.28. The values were 1.0 eV off, and the worst, one each of TiO₂ and ZnO, 2.5 eV. Three changes of channel on silica were 0.95 eV off, against 0.57. Six conduction edges by internal photoemission were from 0.4 eV too low to 1.4 eV too high. These figures are from before hydrogen was tethered to the anions in the melt. The channel's gap, which the barrier for electrons subtracts, is unchecked, as are the density, the permittivity and the bonds.", "properties": {}}, "caveats": ["The barriers rest on the dipoles of the film's faces, which the potential and the assumed amount of hydrogen set, and the standard errors leave that out. The potential feels no long-range field, and nothing keeps a film unpolarised. So a stack's barriers are for the film's middle, between faces whose own can differ by 2 eV. An insulator that is grown on a sheet may meet it quite differently, and its screening of the sheet's gap isn't included.", "A stack has a gap if r²SCAN gives it over 0.3 eV at its one k-point. The others are averaged in, and the mean is unsound if they are the majority.", "By our own rule, a cell is partly crystallised if its cations' strongest Bragg peak is over half a perfect crystal's. Glassy ones have 0.15 to 0.4 of it, and some lie between.", "The hybrid's gaps of these glasses can miss those of real films by about 2 eV either way. Silica's is 9.9 eV against a measured 8.9 (Afanas'ev and Stesmans, 2000).", "The quick quench leaves defects in some films, such as molecules of water, or silicon with under four anions."], "this_stack": {"electron_barrier_ev": -0.601, "hole_barrier_ev": 3.607, "r2scan_gap_at_one_k_point_ev": 0.76}, "mean_of_all_stacks": {"electron_barrier_ev": -0.298, "hole_barrier_ev": 3.301, "percent_with_a_gap": 100.0}, "partly_crystallised": false, "strongest_bragg_peak_of_the_cations": 0.218, "closest_pair_across_without_hydrogen": {"atoms": "Se–O", "angstrom": 3.06}, "hydrogens_on_no_anion": 0, "quench_ps": 14.4, "structure_from_learned_potential": {"lattice_angstrom": [[11.424, 0.0, 0.0], [-5.712, 9.894, 0.0], [0.0, 0.0, 25.787]], "sites_fractional": [["W", 0.1679, 0.6807, 0.069], ["Se", 0.8348, 0.3469, 0.0046], ["Se", 0.8348, 0.3474, 0.1336], ["W", 0.3348, 0.014, 0.069], ["Se", 0.0015, 0.6802, 0.0043], ["Se", 0.0014, 0.6811, 0.1334], ["W", 0.1683, 0.181, 0.0689], ["Se", 0.835, 0.848, 0.0041], ["Se", 0.8366, 0.8494, 0.1326], ["W", 0.3338, 0.5134, 0.0689], ["Se", 0.0018, 0.1812, 0.0042], ["Se", 0.0015, 0.1808, 0.1334], ["W", 0.5013, 0.8494, 0.0692], ["Se", 0.1685, 0.5139, 0.0044], ["Se", 0.1681, 0.5142, 0.1336], ["W", 0.5006, 0.3464, 0.0691], ["Se", 0.1687, 0.0146, 0.0042], ["Se", 0.1679, 0.0141, 0.1334], ["W", 0.6697, 0.6818, 0.069], ["Se", 0.3348, 0.3475, 0.0045], ["Se", 0.3345, 0.3475, 0.1335], ["W", 0.8352, 0.0151, 0.0685], ["Se", 0.5027, 0.6827, 0.0058], ["Se", 0.501, 0.6812, 0.1328], ["W", 0.6678, 0.1805, 0.0692], ["Se", 0.3346, 0.8474, 0.0044], ["Se", 0.334, 0.8474, 0.1338], ["W", 0.8353, 0.514, 0.069], ["Se", 0.5016, 0.1805, 0.0045], ["Se", 0.5009, 0.1803, 0.1338], ["W", 0.002, 0.8475, 0.0686], ["Se", 0.6679, 0.5142, 0.0047], ["Se", 0.6679, 0.5134, 0.1331], ["W", 0.0016, 0.3476, 0.0691], ["Se", 0.6681, 0.0146, 0.0045], ["Se", 0.6689, 0.0145, 0.1336], ["Ti", 0.674, 0.8027, 0.6573], ["O", 0.0151, 0.7531, 0.6845], ["O", 0.2369, 0.576, 0.6577], ["O", 0.8322, 0.7227, 0.3237], ["O", 0.6641, 0.2456, 0.6154], ["Ti", 0.8627, 0.5876, 0.7006], ["O", 0.9724, 0.5129, 0.6591], ["O", 0.6393, 0.7924, 0.3379], ["Ti", 0.5052, 0.1788, 0.4555], ["O", 0.3332, 0.3386, 0.3827], ["Ti", 0.6164, 0.1207, 0.7792], ["Ti", 0.1931, 0.9313, 0.4041], ["Ti", 0.6674, 0.6719, 0.2989], ["O", 0.3103, 0.8478, 0.5236], ["Sc", 0.3759, 0.5301, 0.4296], ["Ti", 0.1031, 0.9575, 0.7166], ["O", 0.5088, 0.3828, 0.7118], ["O", 0.0304, 0.1258, 0.4752], ["Ti", 0.6631, 0.5543, 0.598], ["O", 0.5003, 0.1435, 0.525], ["O", 0.2572, 0.3637, 0.8106], ["Ti", 0.1213, 0.7678, 0.5254], ["O", 0.0409, 0.8076, 0.5766], ["Ti", 0.9611, 0.9349, 0.4638], ["O", 0.0615, 0.4229, 0.2863], ["O", 0.0363, 0.6166, 0.481], ["O", 0.5273, 0.019, 0.4384], ["O", 0.0913, 0.9934, 0.6472], ["O", 0.2066, 0.1457, 0.7324], ["Ti", 0.3402, 0.5068, 0.6388], ["O", 0.0376, 0.3836, 0.5076], ["Ti", 0.4645, 0.3349, 0.3444], ["Ti", 0.4939, 0.1994, 0.5913], ["O", 0.8081, 0.1172, 0.5307], ["Ti", 0.5649, 0.8478, 0.7766], ["O", 0.267, 0.9647, 0.732], ["O", 0.8105, 0.0099, 0.899], ["O", 0.2631, 0.4221, 0.5687], ["O", 0.0575, 0.2428, 0.3762], ["Sc", 0.6637, 0.0838, 0.6604], ["Sc", 0.1775, 0.3066, 0.7401], ["O", 0.6039, 0.7455, 0.7215], ["O", 0.8889, 0.8935, 0.5275], ["Sc", 0.4035, 0.1883, 0.726], ["O", 0.6755, 0.7106, 0.2305], ["O", 0.5229, 0.3821, 0.5808], ["O", 0.2384, 0.9537, 0.3347], ["O", 0.753, 0.9663, 0.4372], ["O", 0.2818, 0.8226, 0.6267], ["O", 0.5199, 0.2182, 0.7949], ["O", 0.5328, 0.9683, 0.8157], ["O", 0.7434, 0.254, 0.4562], ["O", 0.5715, 0.2771, 0.3849], ["Ti", 0.5584, 0.5479, 0.7325], ["O", 0.5103, 0.3462, 0.4769], ["O", 0.3898, 0.6718, 0.7971], ["O", 0.9503, 0.2948, 0.6008], ["O", 0.971, 0.1861, 0.7508], ["O", 0.8188, 0.2673, 0.6882], ["O", 0.788, 0.2441, 0.7982], ["O", 0.0887, 0.8753, 0.4748], ["Ti", 0.3723, 0.3665, 0.5232], ["O", 0.5974, 0.8853, 0.6223], ["O", 0.8374, 0.4236, 0.548], ["Ti", 0.0199, 0.37, 0.3535], ["O", 0.2924, 0.1924, 0.5564], ["O", 0.8295, 0.7819, 0.4249], ["O", 0.6822, 0.0194, 0.7356], ["O", 0.3934, 0.5321, 0.9007], ["Ti", 0.9825, 0.2128, 0.5457], ["O", 0.2694, 0.6175, 0.4745], ["O", 0.0485, 0.7205, 0.3836], ["Ti", 0.6389, 0.5284, 0.4715], ["O", 0.2033, 0.5327, 0.3809], ["O", 0.7888, 0.76, 0.6174], ["O", 0.9632, 0.928, 0.7557], ["Ti", 0.3889, 0.5205, 0.8301], ["O", 0.9659, 0.4524, 0.4085], ["Ti", 0.1534, 0.2032, 0.4186], ["O", 0.7432, 0.6295, 0.7241], ["Ti", 0.9504, 0.8994, 0.5927], ["O", 0.3639, 0.1559, 0.6452], ["O", 0.4804, 0.543, 0.5007], ["O", 0.2569, 0.3446, 0.47], ["O", 0.5415, 0.5349, 0.8029], ["O", 0.5558, 0.9131, 0.5177], ["O", 0.8073, 0.4928, 0.3414], ["O", 0.0885, 0.0205, 0.4006], ["O", 0.1951, 0.7185, 0.7172], ["O", 0.4371, 0.8235, 0.7174], ["O", 0.8322, 0.2669, 0.3462], ["O", 0.3642, 0.5124, 0.7165], ["Ti", 0.9113, 0.3462, 0.7473], ["O", 0.1196, 0.6203, 0.5723], ["Ti", 0.8533, 0.0049, 0.747], ["Ti", 0.3654, 0.9154, 0.6895], ["O", 0.8796, 0.4875, 0.7526], ["O", 0.5379, 0.5969, 0.6358], ["Ti", 0.2116, 0.1694, 0.6198], ["O", 0.231, 0.317, 0.6562], ["O", 0.492, 0.751, 0.4286], ["O", 0.825, 0.9655, 0.6752], ["O", 0.7255, 0.6015, 0.5316], ["O", 0.7315, 0.8974, 0.8019], ["O", 0.522, 0.0937, 0.7121], ["O", 0.7623, 0.5064, 0.6372], ["Ti", 0.764, 0.3524, 0.3838], ["O", 0.3334, 0.0856, 0.4323], ["Ti", 0.695, 0.0594, 0.4752], ["Ti", 0.8501, 0.3736, 0.6172], ["Ti", 0.6646, 0.7893, 0.4056], ["O", 0.3769, 0.675, 0.5763], ["O", 0.483, 0.017, 0.6198], ["Ti", 0.2165, 0.5519, 0.5417], ["Ti", 0.4172, 0.8406, 0.4634], ["O", 0.113, 0.4565, 0.75], ["O", 0.3843, 0.2056, 0.2975], ["Ti", 0.1394, 0.6241, 0.4182], ["Ti", 0.1218, 0.6799, 0.6507], ["Ti", 0.8677, 0.6483, 0.3805], ["O", 0.0357, 0.1074, 0.5832], ["Ti", 0.9026, 0.4229, 0.4871], ["O", 0.551, 0.4928, 0.3076], ["O", 0.7783, 0.5094, 0.4383], ["Ti", 0.445, 0.8618, 0.5794], ["O", 0.2723, 0.8148, 0.4209], ["Ti", 0.2721, 0.6153, 0.7343], ["O", 0.5857, 0.5926, 0.4115], ["H", 0.1822, 0.8807, 0.3116], ["H", 0.669, 0.6442, 0.2056], ["H", 0.9899, 0.3966, 0.2614], ["H", 0.3286, 0.1093, 0.3071], ["H", 0.5672, 0.3082, 0.8091], ["H", 0.7842, 0.958, 0.8667], ["H", 0.8069, 0.0895, 0.8897], ["H", 0.4652, 0.6086, 0.9184]]}, "structure_after_r2scan": {"lattice_angstrom": [[11.424, 0.0, 0.0], [-5.712, 9.894, 0.0], [0.0, 0.0, 25.787]], "sites_fractional": [["W", 0.1838, 0.7099, 0.0658], ["Se", 0.8504, 0.3763, 0.0011], ["Se", 0.8509, 0.3768, 0.1307], ["W", 0.35, 0.0431, 0.066], ["Se", 0.0172, 0.71, 0.001], ["Se", 0.0172, 0.7103, 0.1306], ["W", 0.1833, 0.2097, 0.0663], ["Se", 0.8506, 0.8775, 0.0006], ["Se", 0.8514, 0.878, 0.1305], ["W", 0.3496, 0.5423, 0.0659], ["Se", 0.0172, 0.21, 0.001], ["Se", 0.0163, 0.2098, 0.1307], ["W", 0.517, 0.8785, 0.0659], ["Se", 0.1838, 0.5431, 0.0009], ["Se", 0.1838, 0.5433, 0.1307], ["W", 0.5158, 0.3756, 0.0661], ["Se", 0.1836, 0.0437, 0.0012], ["Se", 0.1832, 0.0427, 0.1308], ["W", 0.6852, 0.7113, 0.0659], ["Se", 0.3493, 0.3748, 0.0016], ["Se", 0.3499, 0.3765, 0.1311], ["W", 0.85, 0.0434, 0.0656], ["Se", 0.518, 0.7115, 0.0021], ["Se", 0.5164, 0.7106, 0.1301], ["W", 0.6836, 0.21, 0.0661], ["Se", 0.35, 0.8769, 0.001], ["Se", 0.35, 0.8767, 0.1308], ["W", 0.8512, 0.5434, 0.0657], ["Se", 0.5168, 0.2098, 0.0012], ["Se", 0.5166, 0.2094, 0.1309], ["W", 0.0167, 0.8768, 0.0657], ["Se", 0.6832, 0.543, 0.0013], ["Se", 0.6839, 0.5423, 0.1299], ["W", 0.0173, 0.3767, 0.0659], ["Se", 0.6838, 0.0443, 0.0009], ["Se", 0.6839, 0.0436, 0.1309], ["Ti", 0.6725, 0.7962, 0.6587], ["O", 0.0093, 0.7427, 0.6854], ["O", 0.2249, 0.5667, 0.66], ["O", 0.8318, 0.7117, 0.3236], ["O", 0.6597, 0.2334, 0.6165], ["Ti", 0.8566, 0.5778, 0.7016], ["O", 0.9653, 0.5019, 0.6614], ["O", 0.6393, 0.7828, 0.3392], ["Ti", 0.5002, 0.167, 0.4564], ["O", 0.333, 0.3324, 0.3843], ["Ti", 0.6088, 0.1121, 0.7811], ["Ti", 0.1892, 0.9192, 0.4038], ["Ti", 0.6678, 0.6653, 0.2979], ["O", 0.3053, 0.8357, 0.5254], ["Sc", 0.3714, 0.5194, 0.4301], ["Ti", 0.0941, 0.9441, 0.7165], ["O", 0.4956, 0.3723, 0.715], ["O", 0.0291, 0.1156, 0.4752], ["Ti", 0.6583, 0.5452, 0.5994], ["O", 0.4917, 0.1318, 0.5261], ["O", 0.26, 0.3549, 0.8082], ["Ti", 0.1164, 0.7573, 0.526], ["O", 0.036, 0.7973, 0.5767], ["Ti", 0.9589, 0.9255, 0.4634], ["O", 0.0599, 0.42, 0.2895], ["O", 0.0331, 0.6047, 0.4819], ["O", 0.5217, 0.0077, 0.4405], ["O", 0.0857, 0.9799, 0.647], ["O", 0.1965, 0.1361, 0.7271], ["Ti", 0.3367, 0.5075, 0.6376], ["O", 0.0327, 0.3748, 0.5074], ["Ti", 0.4629, 0.3276, 0.3453], ["Ti", 0.4896, 0.1901, 0.5928], ["O", 0.8057, 0.108, 0.5317], ["Ti", 0.5604, 0.84, 0.779], ["O", 0.2597, 0.957, 0.7337], ["O", 0.8456, 0.0726, 0.8918], ["O", 0.2554, 0.4141, 0.5683], ["O", 0.0558, 0.231, 0.3763], ["Sc", 0.657, 0.0715, 0.6627], ["Sc", 0.173, 0.3002, 0.7395], ["O", 0.6014, 0.7417, 0.7225], ["O", 0.8867, 0.8848, 0.527], ["Sc", 0.3953, 0.1779, 0.7281], ["O", 0.6796, 0.7109, 0.2313], ["O", 0.522, 0.3713, 0.5819], ["O", 0.2356, 0.941, 0.3346], ["O", 0.7474, 0.9569, 0.4387], ["O", 0.2755, 0.8133, 0.6282], ["O", 0.5081, 0.206, 0.797], ["O", 0.5246, 0.9585, 0.8168], ["O", 0.7361, 0.2433, 0.4571], ["O", 0.5668, 0.2683, 0.3864], ["Ti", 0.5503, 0.5407, 0.7332], ["O", 0.5033, 0.3346, 0.478], ["O", 0.3844, 0.6626, 0.7979], ["O", 0.9512, 0.2909, 0.6012], ["O", 0.966, 0.1794, 0.7518], ["O", 0.8137, 0.2568, 0.6892], ["O", 0.7814, 0.2341, 0.799], ["O", 0.0852, 0.8638, 0.4746], ["Ti", 0.366, 0.3552, 0.5241], ["O", 0.5904, 0.874, 0.6236], ["O", 0.8332, 0.4124, 0.5491], ["Ti", 0.0147, 0.3576, 0.3549], ["O", 0.2855, 0.1864, 0.5599], ["O", 0.8273, 0.774, 0.4243], ["O", 0.6751, 0.0108, 0.7376], ["O", 0.3867, 0.5292, 0.9004], ["Ti", 0.9806, 0.205, 0.5466], ["O", 0.2675, 0.6096, 0.476], ["O", 0.0447, 0.7092, 0.3844], ["Ti", 0.633, 0.5169, 0.4733], ["O", 0.2011, 0.52, 0.3842], ["O", 0.7864, 0.7532, 0.6182], ["O", 0.9545, 0.9181, 0.755], ["Ti", 0.3862, 0.5131, 0.831], ["O", 0.9619, 0.4423, 0.4086], ["Ti", 0.1521, 0.1922, 0.4186], ["O", 0.734, 0.6208, 0.7203], ["Ti", 0.9466, 0.8911, 0.5925], ["O", 0.3605, 0.1464, 0.6467], ["O", 0.4758, 0.5324, 0.5023], ["O", 0.2524, 0.3337, 0.4709], ["O", 0.5421, 0.5357, 0.8035], ["O", 0.5498, 0.9005, 0.5194], ["O", 0.8026, 0.4808, 0.3426], ["O", 0.0857, 0.0096, 0.4004], ["O", 0.1897, 0.7117, 0.7192], ["O", 0.432, 0.8152, 0.7183], ["O", 0.8278, 0.2533, 0.3483], ["O", 0.3622, 0.5119, 0.7153], ["Ti", 0.9057, 0.3379, 0.7487], ["O", 0.1117, 0.609, 0.5741], ["Ti", 0.8472, 0.9983, 0.7489], ["Ti", 0.3577, 0.9053, 0.6916], ["O", 0.8711, 0.4781, 0.754], ["O", 0.5332, 0.5884, 0.6363], ["Ti", 0.2068, 0.1615, 0.6239], ["O", 0.2291, 0.3157, 0.6559], ["O", 0.4862, 0.7397, 0.4287], ["O", 0.8171, 0.9629, 0.6762], ["O", 0.7216, 0.5912, 0.5331], ["O", 0.7272, 0.8924, 0.8043], ["O", 0.5155, 0.0855, 0.7138], ["O", 0.7578, 0.4949, 0.6376], ["Ti", 0.7586, 0.3402, 0.3845], ["O", 0.3286, 0.075, 0.4324], ["Ti", 0.6889, 0.0474, 0.4772], ["Ti", 0.8453, 0.3625, 0.619], ["Ti", 0.661, 0.7795, 0.4065], ["O", 0.3672, 0.6613, 0.5802], ["O", 0.4771, 0.0062, 0.6217], ["Ti", 0.2037, 0.5374, 0.5414], ["Ti", 0.4121, 0.8272, 0.4653], ["O", 0.107, 0.448, 0.7514], ["O", 0.3806, 0.1961, 0.2997], ["Ti", 0.1353, 0.6129, 0.419], ["Ti", 0.1174, 0.667, 0.6521], ["Ti", 0.863, 0.6374, 0.3807], ["O", 0.0303, 0.0989, 0.5852], ["Ti", 0.8932, 0.4125, 0.4878], ["O", 0.5524, 0.4864, 0.3095], ["O", 0.7753, 0.4984, 0.4398], ["Ti", 0.4377, 0.8502, 0.582], ["O", 0.2679, 0.8039, 0.4225], ["Ti", 0.2667, 0.6084, 0.7361], ["O", 0.5832, 0.5837, 0.4137], ["H", 0.1865, 0.871, 0.3094], ["H", 0.6733, 0.6541, 0.2022], ["H", 0.9971, 0.3973, 0.2611], ["H", 0.3252, 0.0991, 0.3083], ["H", 0.5488, 0.2936, 0.8134], ["H", 0.7993, 0.0031, 0.8657], ["H", 0.8371, 0.1471, 0.879], ["H", 0.4497, 0.6034, 0.922]]}, "definitions": "The barrier for holes is the channel's valence edge less the insulator's, and that for electrons is the insulator's conduction edge less the channel's. By our own rule, the glass's valence edge passes over one filled level for every 20 anions, which in oxides usually puts it 0.2 to 0.7 eV under the highest, and with nitrogen can put it further. Its conduction edge passes over up to as many empty levels that are spread over fewer than ten atoms.", "run_times": ["r²SCAN and HSE06 on the channel in our DFT code, 2 runs (3 to 12 atoms): 24 to 45 s each on 16 vCPUs (AMD EPYC, Intel Xeon).", "melt, quench and vibrations of the glass with PET-MAD, 6 runs (106 atoms): 1,578 to 1,669 s each on 4 vCPUs (AMD EPYC).", "r²SCAN relaxation of the glass in our DFT code, 6 runs (106 atoms): 140 to 824 s each on 16 vCPUs (AMD EPYC, Intel Xeon).", "levels of the glass in our DFT code, once with HSE06 and twice with dielectric-dependent PBE0, 6 runs (106 atoms): 296 to 1,146 s each on 16 vCPUs (AMD EPYC, Intel Xeon).", "melt and quench of the film with PET-MAD, 16 runs (136 atoms): 1,655 to 2,268 s each on 4 vCPUs (AMD EPYC).", "relaxation of the sheet on the film with PET-MAD and D3, 16 runs (172 atoms): 374 to 688 s each on 4 vCPUs (AMD EPYC, Intel Xeon).", "r²SCAN+rVV10 relaxation of the stack in our DFT code, 16 runs (172 atoms): 77 to 213 s each on 16 vCPUs (AMD EPYC, Intel Xeon)."]}